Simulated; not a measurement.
{"formula": "Pt2Ge", "space_group": "P4/nmm", "property": "band gap", "method": {"name": "HSE06, without phonons or spin–orbit coupling, but for the values that name the coupling", "program": "dft", "known_error": "In our tests HSE06 closed several narrow gaps, of up to 0.3 eV, and an optical one of 0.75 eV. A zero can also be false where the real crystal has a lower symmetry."}, "values": {"band_gap_eV": 0.0, "band_gap_with_spin_orbit_eV": 0.0}, "structure": {"origin_choice": 2, "cell": {"a": 3.859, "c": 6.393}, "sites": [["Pt", "2a", 0.75, 0.25, 0], ["Pt", "2c", 0.25, 0.25, 0.3675], ["Ge", "2c", 0.25, 0.25, 0.7376]], "relaxed_in": "r²SCAN", "starting_structure": "a calculated one from the Alexandria database"}, "ground_state": {"method": "r²SCAN", "program": "dft", "energy_above_hull_meV_per_atom": 112, "band_gap_eV": 0.0, "band_gap_with_spin_orbit_eV": 0.0, "magnetic_order": "none"}, "notes_on_the_results": {"notes": ["When HSE06 is made self-consistent with spin–orbit coupling, there is still no gap.", "The remaining notes are on the crystal's structure and ground state.", "The crystal lies 112 meV per atom above another structure of this formula, one built by analogy with a form of Pt₂Si, in space group I4/mmm."]}, "run_times": {"this_property": ["HSE06 single point with band energies (6 atoms, 245 k-points, bands at 8 k-points): 14 s on 16 vCPUs (AMD EPYC).", "r²SCAN+SOC single point with band energies (6 atoms, 294 k-points, with a search for the band edges over many further k-points): 10 s on 16 vCPUs (AMD EPYC).", "HSE06+SOC single point with band energies (6 atoms, 245 k-points, bands at 2 k-points): 2.3 min on 16 vCPUs (AMD EPYC).", "Together these used 44 vCPU-minutes."]}}